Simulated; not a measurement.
{"formula": "Ba2EuCmO6", "space_group": "Fm-3m", "property": "Bader charges", "method": {"name": "r²SCAN, with Bader's analysis of the density", "program": "our DFT code", "known_error": "In our tests on over 100 crystals, our DFT code's and VASP's mean charges of an element differed by 0.01 e in the median, and by about 0.3 e at most, in perchlorates, where our DFT code's match a calculation with all the electrons."}, "notes": ["A Bader charge is not an oxidation state: in a salt it's usually smaller, and in an alloy it also counts how the atoms share the space.", "Our own script averages the atoms' charges, and gives any maximum of the density on a bond between two like atoms of a non-metal or metalloid to those atoms.", "The values leave out spin–orbit coupling.", "The remaining notes are on the crystal's structure and ground state.", "Nearly all the compounds of Cm from which the hull is built are copies of like elements' compounds, so a missing competing phase is likelier than usual.", "r²SCAN puts Eu's filled 4f levels too high, which narrows the gap of a compound of divalent Eu or closes it, and its volume can be 5% too small. It also binds trivalent Eu too weakly, by about 0.6 eV for each Eu atom beyond its usual error, in our test against measurement.", "Beside the open 4f shell of trivalent Ce, Eu or Yb, the gap in r²SCAN usually opens at the 4f levels, and was 4 to 8 times too narrow in our tests on five oxides.", "With spin–orbit coupling a gap in r²SCAN is usually too narrow, so it needn't be nearer the real one than the gap without.", "r²SCAN can choose the wrong magnetic order, or give one to a crystal that really has none."], "caution": "The crystal's structure or ground state is in some doubt; see the notes after the results.", "values": {"mean_charges_e": {"Ba": 1.6, "Eu": 2.04, "Cm": 2.3, "O": -1.26}, "mean_basin_volumes_Å3": {"Ba": 24.9, "Eu": 13.9, "Cm": 14.2, "O": 15.0}}, "structure": {"cell": {"a": 8.758}, "sites": [["Ba", "8c", 0.25, 0.25, 0.25], ["Eu", "4a", 0, 0, 0], ["Cm", "4b", 0.5, 0.5, 0.5], ["O", "24e", 0.2547, 0, 0]], "relaxed_in": "r²SCAN", "starting_structure": "a guess, made by putting other elements into another crystal's structure, with its cell estimated from like compounds, by learned potentials and a fit to DFT's volumes"}, "ground_state": {"method": "r²SCAN", "program": "our DFT code", "energy_above_hull_meV_per_atom": 15, "magnetic_order": "ferromagnetic", "kind_of_order_is_decided_in_this_method": false}, "notes_on_the_results": {"notes": ["The remaining notes are on the crystal's structure and ground state.", "Its Eu has a moment of about 6 μB, which marks it as trivalent, or nearly so. The real trivalent ion has no moment in its ground state, since its orbital moment, which is left out here, cancels its spin. r²SCAN also puts its one empty majority-spin 4f level at or just above the Fermi level, which closes any real gap or makes it far too narrow.", "A distortion to a lower symmetry strains the crystal by up to 0.6% and shifts atoms by up to 0.05 Å, which is averaged out in the structure that is given."]}, "run_times": {"this_property": ["Our DFT code, r²SCAN single point with Bader charges (40 atoms, 128 k-points, spin-polarised): 7.0 min on 16 vCPUs (Intel Xeon)."]}}